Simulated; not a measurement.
{"formula": "Cs3CuHf2Te10", "space_group": "P-1", "property": "relaxed structure and formation energy", "method": {"name": "r²SCAN+rVV10", "program": "dft"}, "notes": ["A learned potential took the relaxation's first steps, and DFT finished it. No distortion of lower symmetry was looked for, except any that an order of spins or orbitals brings, so the crystal may be unstable against one.", "The values with spin–orbit coupling rest on a further run, with no atom moved. All the others leave it out.", "The hull is built from a list of measured and predicted phases of these elements, in the same method. Most of those were relaxed by a learned potential and then loosely by DFT, which in a few left the potential's cell as it was.", "In our tests the cohesive energies of 22 transition metals missed by 0.4 eV per atom on average, and a compound carries its elements' errors in proportion.", "A label such as Cs1 counts that element's sites, in the structure's order.", "The formation energy is relative to bcc Cs, fcc Cu, hcp Hf and trigonal Te.", "Our list of phases has no other structure of this formula, so none was compared.", "r²SCAN+rVV10 puts Cu's and Ag's filled d levels too high, so such a compound's gap is typically 0.6 to 1.1 eV too narrow, and can close."], "structure": {"cell": {"a": 9.949, "b": 10.976, "c": 11.181, "alpha": 88.1, "beta": 90.1, "gamma": 78.8}, "sites": [["Cs", "2i", 0.0539, 0.2367, 0.1093], ["Cs", "2i", 0.2001, 0.3758, 0.6047], ["Cs", "2i", 0.3839, 0.8902, 0.7617], ["Cu", "2i", 0.4209, 0.3752, 0.0578], ["Hf", "2i", 0.1909, 0.8405, 0.3559], ["Hf", "2i", 0.3913, 0.6225, 0.1352], ["Te", "2i", 0.0334, 0.0913, 0.8058], ["Te", "2i", 0.0908, 0.7513, 0.5739], ["Te", "2i", 0.105, 0.6375, 0.2085], ["Te", "2i", 0.1696, 0.0888, 0.4304], ["Te", "2i", 0.284, 0.8871, 0.1035], ["Te", "2i", 0.3073, 0.4038, 0.2616], ["Te", "2i", 0.3393, 0.5589, 0.8948], ["Te", "2i", 0.4221, 0.6344, 0.3942], ["Te", "2i", 0.4272, 0.2009, 0.9111], ["Te", "2i", 0.4617, 0.8761, 0.4326]], "relaxed_in": "r²SCAN+rVV10", "before_relaxation": {"source": "a calculated one from the Materials Project", "space_group": "P-1", "cell": {"a": 10.214, "b": 11.268, "c": 11.483, "alpha": 89.54, "beta": 89.33, "gamma": 78.12}, "sites": [["Cs", "2i", 0.0545, 0.2357, 0.11], ["Cs", "2i", 0.1995, 0.375, 0.604], ["Cs", "2i", 0.3846, 0.8911, 0.7615], ["Cu", "2i", 0.4212, 0.3781, 0.056], ["Hf", "2i", 0.1922, 0.8406, 0.3571], ["Hf", "2i", 0.3924, 0.6227, 0.1357], ["Te", "2i", 0.0238, 0.0909, 0.8035], ["Te", "2i", 0.0911, 0.755, 0.5693], ["Te", "2i", 0.1097, 0.6425, 0.2098], ["Te", "2i", 0.1682, 0.0872, 0.4295], ["Te", "2i", 0.2855, 0.8825, 0.1092], ["Te", "2i", 0.3071, 0.4112, 0.2582], ["Te", "2i", 0.3435, 0.5595, 0.8989], ["Te", "2i", 0.42, 0.6369, 0.3902], ["Te", "2i", 0.4283, 0.2072, 0.9064], ["Te", "2i", 0.4556, 0.8777, 0.4319]]}}, "values": {"formation_energy_eV_per_atom": -0.85, "energy_above_hull_meV_per_atom": 0, "cohesive_energy_eV_per_atom": 3.65, "band_gap_eV": 1.34, "gap_is_direct": false, "least_direct_gap_eV": 1.39, "density_g_per_cm3": 5.81, "volume_Å3_per_atom": 37.41, "magnetic_order": "none", "formation_energy_with_spin_orbit_eV_per_atom": -0.845, "band_gap_with_spin_orbit_eV": 1.28, "least_direct_gap_with_spin_orbit_eV": 1.32, "dimensions_of_bonding": 3, "is_polar": false, "nearest_neighbours_Å": {"Cu–Te": 2.55, "Te–Te": 2.8, "Cu–Hf": 2.84, "Hf–Te": 2.84, "Cs–Cu": 3.71, "Cs–Te": 3.71}, "neighbours": {"Cs1": "11 Te at 3.82 to 4.69 Å and 1 Cu at 4.25 Å [1 more Te at 5.45 Å]", "Cs2": "10 Te at 3.71 to 4.37 Å [1 more Te at 4.53 Å]", "Cs3": "1 Cu at 3.71 Å and 10 Te at 3.76 to 4.54 Å [1 more Te at 4.75 Å]", "Cu": "4 Te (2 at 2.55 and 2 at 2.68 Å), 2 Hf at 2.84 and 2.86 Å, 1 Cu at 3.62 Å and 1 Cs at 3.71 Å", "Hf1": "7 Te at 2.84 to 3.06 Å and 1 Hf at 3.79 Å", "Hf2": "2 Cu at 2.84 and 2.86 Å, 7 Te at 2.87 to 3.04 Å and 1 Hf at 3.79 Å [distorted HfTe₇ pentagonal bipyramid]", "Te1": "1 Hf at 2.84 Å, 2 Te at 3.03 and 3.29 Å and 4 Cs at 3.79 to 4.37 Å", "Te2": "1 Te at 2.83 Å, 1 Hf at 2.85 Å (Te–Te–Hf 97°) and 4 Cs at 3.82 to 4.14 Å", "Te3": "2 Hf at 2.94 and 3.06 Å, 2 Te at 2.98 and 3.03 Å and 3 Cs (1 at 3.71, 1 at 3.98 and 1 at 4.69 Å)", "Te4": "2 Te at 2.83 and 3.36 Å, 1 Hf at 2.84 Å and 3 Cs (1 at 3.82, 1 at 3.97 and 1 at 4.54 Å)", "Te5": "2 Te at 2.85 and 3.29 Å, 2 Hf at 2.90 and 3.03 Å and 3 Cs (1 at 3.95, 1 at 4.07 and 1 at 4.56 Å)", "Te6": "1 Cu at 2.55 Å, 2 Te at 2.98 and 3.36 Å, 1 Hf at 3.00 Å and 3 Cs (1 at 3.82, 1 at 4.00 and 1 at 4.02 Å)", "Te7": "2 Cu at 2.68 Å, 2 Hf at 2.87 and 3.04 Å and 3 Cs (1 at 3.99, 1 at 4.11 and 1 at 4.24 Å)", "Te8": "2 Te at 2.80 and 3.36 Å, 2 Hf at 2.92 Å and 1 Cs at 3.74 Å", "Te9": "1 Cu at 2.55 Å, 1 Te at 2.85 Å, 1 Hf at 2.93 Å and 4 Cs (1 at 3.94, 1 at 4.11 and 2 at 4.29 Å)", "Te10": "3 Te (1 at 2.80 and 2 at 3.36 Å), 1 Hf at 2.93 Å and 3 Cs (1 at 3.76, 1 at 3.85 and 1 at 3.95 Å)"}, "lowest_mixture_of_other_formulas": [{"formula": "Cs4Hf3Te14", "space_group": "C2/c", "share_of_atoms": 0.729, "formation_energy_eV_per_atom": -0.892, "structure_is_by_analogy": true}, {"formula": "CsCuHfTe3", "space_group": "P2_1/m", "share_of_atoms": 0.125, "formation_energy_eV_per_atom": -0.926, "structure_is_from": "Alexandria"}, {"formula": "CsCu3Te3", "space_group": "Pm-3n", "share_of_atoms": 0.097, "formation_energy_eV_per_atom": -0.407, "structure_is_from": "Alexandria"}, {"formula": "Cs2Te5", "space_group": "Cmcm", "share_of_atoms": 0.049, "formation_energy_eV_per_atom": -0.686, "structure_is_from": "the Materials Project"}], "energy_above_that_mixture_meV_per_atom": -11}, "notes_on_the_results": {"notes": ["Through its 4 Te, Cu shares faces with 2 Hf, and an edge with 1 Cu. Through its 7 Te, Hf1 shares a face with 1 Hf. Through its 7 Te, Hf2 shares faces with 2 Cu and 1 Hf, and an edge with 1 Hf. That count leaves out Cs.", "The relaxed crystal is itself among the listed phases, one from the Materials Project, and the Materials Project or the COD lists a sample in its space group.", "No moments survive from a start with parallel spins.", "The band gap is indirect, from the zone-boundary point k = (0.5, 0.5, 0.5) to the zone-boundary point k = (0, 0.5, 0.5). The least direct gap lies at the zone-boundary point k = (0, 0.5, 0.5). Here k is in the reciprocal axes of the conventional cell."], "on_the_method": {"known_error": "On compounds with a large volume per atom in our tests, it missed measured formation enthalpies by 0.06 eV per atom and volumes by 1.7% on average. Its competing phases and elements may have used any of our builds. Put on one zero, their energies agreed within 0.13 meV per atom in nine of ten, but about one magnetic run in fifty ended in another state."}}, "run_times": {"relaxation_and_ground_state": ["The learned potential PET-MAD, first guess at the structure, which DFT may not use (32 atoms): 12 s on 4 vCPUs (Intel Xeon).", "r²SCAN+rVV10 single point, 2 runs (32 atoms, 8 k-points): 17 s and 42 s (spin-polarised) on 16 vCPUs (Intel Xeon).", "r²SCAN+rVV10 relaxation, 2 runs (32 atoms): 54 s (36 k-points, 2 steps) and 79 s (8 k-points, 11 steps) on 16 vCPUs (Intel Xeon).", "r²SCAN+rVV10 single point with band energies, 2 runs (32 atoms, 8 k-points): 80 s (bands at 50 k-points) and 1.8 min (bands at 53 k-points) on 16 vCPUs (Intel Xeon).", "r²SCAN+rVV10+SOC single point with band energies (32 atoms, 8 k-points, bands at 12 k-points): 2.0 min on 16 vCPUs (Intel Xeon).", "Together these used 2.2 vCPU-hours."]}}